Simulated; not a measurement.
{"series": "on amorphous SiO₂ with 4.1 OH per nm²: Si(NMe₂)₄ loses one NMe₂ after another, the first as it arrives from the gas", "what_changes": "the number of ligands already lost", "about": "These values are gathered from the members' own records, and the series may have further members that aren't given here. A pair of members is compared in the methods that have both. The methods disagree on it if two put it in opposite orders, each by more than any stated margin, and it's otherwise too close to tell if one is within that margin. Signs are counted likewise. A percentage is null where the mean size is within the margin. Agreement between methods doesn't show that they're right.", "quantities": [{"quantity": "the reaction energy, in eV", "methods_and_checks": [{"for": ["0"], "about": "Plane-wave PAW DFT on slabs in VASP 6.6.1, with no zero-point terms. A learned potential proposed the structures, r²SCAN+rVV10 converged them, and any other method is a single point on those. This sort of step missed our check against measurements. Against 4 measured apparent activation energies, of silanes with silica's OH and of water with Al–CH₃, with zero-point terms added, r²SCAN+rVV10 was off by 0.27 eV on average (31% of their mean size), and too low in 2. On the same structures the error was 0.26 eV (30%) in HSE06-D3(BJ), 0.28 eV (33%) in rev-vdW-DF2, 0.48 eV (56%) in RPBE. Of 5 differences over 0.3 eV between those cases, r²SCAN+rVV10 had the right sign in 3, and was off by 0.45 eV (55%) on average. One reference was measured in supercritical CO₂, and one is our slope through two measured rates. No barrier of a metal precursor, or on a nitride, was checked. As a rough test of energies, one molecule's ligand exchanges in r²SCAN+rVV10 released this share of a whole cycle's measured heat, which includes the film's condensation: 72% for Al₂O₃. These checks, and any counts of repeated searches, are from calculations in our DFT code, another code. On our DFT code's structures for 81 cases, VASP's barriers and energies differed from that code's by a mean 0.016 eV in r²SCAN+rVV10 (1.4% of their mean size), by 0.009 eV or less in HSE06-D3(BJ) and RPBE (under 1%), and by 0.031 eV in rev-vdW-DF2 (3%). In the 38 quickest of 64 cases that were repeated whole, r²SCAN+rVV10's values differed by a median 0.013 eV (1%). But three of those searches ended with another path or site, and had values up to fourfold, or 1.5 eV, apart. RPBE has no dispersion term, so can put a state that dispersion binds, as it does a large adsorbed molecule, far too high. The methods' agreement is therefore also counted without it. A value “on a cluster” is a hybrid's on the slab, corrected to the named method on a cluster that is cut from it, and so isn't independent of that hybrid's."}, {"for": ["1"], "about": "Plane-wave PAW DFT on slabs in VASP 6.6.1, with no zero-point terms. A learned potential proposed the structures, r²SCAN+rVV10 converged them, and any other method is a single point on those. This sort of step missed our check against measurements. Against 4 measured apparent activation energies, of silanes with silica's OH and of water with Al–CH₃, with zero-point terms added, r²SCAN+rVV10 was off by 0.27 eV on average (31% of their mean size), and too low in 2. On the same structures the error was 0.26 eV (30%) in HSE06-D3(BJ), 0.28 eV (33%) in rev-vdW-DF2, 0.48 eV (56%) in RPBE. Of 5 differences over 0.3 eV between those cases, r²SCAN+rVV10 had the right sign in 3, and was off by 0.45 eV (55%) on average. One reference was measured in supercritical CO₂, and one is our slope through two measured rates. No barrier of a metal precursor, or on a nitride, was checked. As a rough test of energies, one molecule's ligand exchanges in r²SCAN+rVV10 released this share of a whole cycle's measured heat, which includes the film's condensation: 72% for Al₂O₃. These checks, and any counts of repeated searches, are from calculations in our DFT code, another code. On our DFT code's structures for 81 cases, VASP's barriers and energies differed from that code's by a mean 0.016 eV in r²SCAN+rVV10 (1.4% of their mean size), by 0.009 eV or less in HSE06-D3(BJ) and RPBE (under 1%), and by 0.031 eV in rev-vdW-DF2 (3%). In the 38 quickest of 64 cases that were repeated whole, r²SCAN+rVV10's values differed by a median 0.013 eV (1%). But three of those searches ended with another path or site, and had values up to fourfold, or 1.5 eV, apart. RPBE has no dispersion term, so can put a state that dispersion binds, as it does a large adsorbed molecule, far too high. The methods' agreement is therefore also counted without it."}], "members": [{"member": "0", "note": "Its own record lists a doubt. Its barrier is out of a deeper well, in which a bond has already changed. It lies at whichever site of one amorphous patch its own search chose, so a difference from another member can be that of their sites.", "r²SCAN+rVV10": -1.61, "HSE06-D3(BJ)": -1.62, "rev-vdW-DF2": -1.5, "RPBE": -0.78}, {"member": "1", "note": "Its own record lists a doubt. Its first exchange was kept to paired silanols, and so may be at another site than that exchange's own record has. It lies at whichever site of one amorphous patch its own search chose, so a difference from another member can be that of their sites.", "r²SCAN+rVV10": 0.41, "HSE06-D3(BJ)": 0.42, "rev-vdW-DF2": 0.44, "RPBE": -0.34}], "agreement": {"margin": 0.03, "all methods but RPBE": {"on_each_member's_sign": {"agree": 2, "disagree": 0}, "on_each_pair's_order": {"agree": 1, "disagree": 0}}, "all methods": {"on_each_member's_sign": {"agree": 1, "disagree": 1}, "on_each_pair's_order": {"agree": 1, "disagree": 0}}, "HSE06-D3(BJ) against r²SCAN+rVV10": {"on_each_member's_sign": {"agree": 2, "disagree": 0}, "on_each_pair's_order": {"agree": 1, "disagree": 0}, "mean_difference": 0.0, "mean_absolute_difference_as_percent_of_the_mean_size": 1.0, "mean_absolute_difference_in_changes_between_members_as_percent_of_their_mean_size": 1.0}, "rev-vdW-DF2 against r²SCAN+rVV10": {"on_each_member's_sign": {"agree": 2, "disagree": 0}, "on_each_pair's_order": {"agree": 1, "disagree": 0}, "mean_difference": 0.07, "mean_absolute_difference_as_percent_of_the_mean_size": 6.9, "mean_absolute_difference_in_changes_between_members_as_percent_of_their_mean_size": 4.0}, "RPBE against r²SCAN+rVV10": {"on_each_member's_sign": {"agree": 1, "disagree": 1}, "on_each_pair's_order": {"agree": 1, "disagree": 0}, "mean_difference": 0.04, "mean_absolute_difference_as_percent_of_the_mean_size": 78.2, "mean_absolute_difference_in_changes_between_members_as_percent_of_their_mean_size": 78.2}}}]}